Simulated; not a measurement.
{"material": "amorphous SiO₂/largely crystalline HfO₂ with an oxide layer of 75% Nb and 25% Lu", "family": "dipole layers between amorphous silica and largely crystalline hafnia", "design": {"dopant": "Lu", "codopant": "Nb", "share": 75}, "added_cations_1e14_per_cm2": {"Lu": 1.81, "Nb": 5.44}, "method": "Learned potentials made this structure. NEP89 quenched the two films, and PET-MAD relaxed them, and then, with every mass set to 25 u, melted the middle of the stack at 5000 K, held it at 3200 K for 4.5 ps, cooled it to 1400 K in 9 ps and then to 100 K, and relaxed it. r²SCAN at 500 eV (PAW, Γ point, dipole correction) then relaxed it for up to 12 steps, towards 0.12 eV/Å. Atoms tagged 0 stayed where the potentials put them, and those tagged 2 moved as one body. The undoped stacks' and crystalline oxides' values were calculated beforehand in the DFT code, with the same PAW files. A threshold shift is the vacuum step of a blank, which is the same stack with a layer of HfO₂, less this stack's.", "check_against_measurements": "This method missed its check: for six elements, differences between mean shifts were 0.32 V off, where 0.25 was allowed and predicting no change gives 0.44. That supports a large change's direction, and not its size. The other quantities are unchecked. No measured shift was compared for Lu. No measured shift was compared for Nb.", "limits": "There is no silicon channel, gate metal or fixed charge, and the layer was put at the interface by hand. The potentials have no explicit long-range electrostatics. PET-MAD's energies favour large dipoles more than r²SCAN's do, so it probably exaggerates differences between layers. The slab's free faces can set its gap. The melt's height is fixed by an assumed volume for each oxide, which the added thickness mostly repeats.", "note": "This is one small glass. Its step scatters from glass to glass by 0.6 to 1.2 V, depending on the layer, so only the mean of many is a prediction. A state's shares are as the DFT code divides it among the atoms, and another division would give other shares.", "zero_of_the_shifts": "The blank only adds HfO₂ to HfO₂, which should shift nothing, yet its vacuum step lies 0.26 ± 0.05 V from that of the stack with no layer, for an unknown cause. So the zero of these shifts is unsure by about that much, and those from the blank were mostly more negative than the measured ones. This layer's mean shift is negative from the blank and positive from the stack with no layer, so the calculation doesn't show which way it moves a threshold.", "threshold_shift_of_all_cells_V": {"mean": -0.07, "standard_error": 0.066, "cells": 128, "mean_from_the_stack_with_no_layer": 0.194}, "r2SCAN": {"vacuum_step_hafnia_less_silica_eV": -1.042, "slab_gap_eV": 3.165, "highest_filled_state_shares": {"O": 0.9, "Si": 0.03, "Hf": 0.0, "Lu": 0.06, "Nb": 0.01}, "lowest_empty_state_shares": {"O": 0.32, "Si": 0.0, "Hf": 0.04, "Lu": 0.01, "Nb": 0.63}, "threshold_shift_V": -0.812, "largest_force_left_eV_per_angstrom": 0.341, "dopants": {"Lu": {"effective_coordination_number": 5.39, "oxygen_bond_angstrom": 2.225, "share_of_its_oxygens_on_Si": 0.25, "share_of_its_oxygens_on_Hf": 0.5}, "Nb": {"effective_coordination_number": 5.19, "oxygen_bond_angstrom": 1.957, "share_of_its_oxygens_on_Si": 0.15, "share_of_its_oxygens_on_Hf": 0.63}}, "Si_O_Si_bridges": 45, "oxygens_on_one_Si": 6, "O_O_bonds": 0}, "structure_from_the_learned_potentials": {"cell_angstrom": [10.5, 10.5, 30.0], "elements": "O O O O O O O O O O Si O O Si O Si O Si Si Si O O Si O Si Si O O O O O O O O O Si Si Si Si O O O O Si Si Si Si O O O O O O Si O Si Si Si O Si Si O O O Si O O O O O O O Hf O O Hf O O O Hf Hf O Hf O Hf Hf Hf Hf O Hf O O Hf O O O Hf Hf Hf O O O O O O O O O O O O Hf Hf O Hf Hf O O O Hf O O Hf O O O O O Hf O O O O O O Hf O O Hf O O O O Hf O O O Lu O O O O Nb O O Nb O Lu Nb O O Nb Nb Nb O O O O O O", "tags": "00000010100110011001011100111000000101111111001101010010101110101011111111121122221111221121212211222221111222121122121111112121212212212211222211111111111111111111111111", "positions_angstrom": [[5.554, 1.892, 6.387], [6.562, 4.452, 5.878], [10.26, 9.547, 7.824], [0.335, 1.472, 8.943], [4.855, 10.169, 7.751], [3.696, 0.195, 5.41], [8.931, 2.198, 11.626], [0.95, 10.071, 5.497], [0.858, 6.406, 18.452], [6.982, 8.707, 7.852], [5.445, 3.518, 6.681], [1.326, 8.864, 14.568], [7.184, 4.598, 16.225], [2.313, 3.588, 6.314], [0.058, 5.784, 8.089], [3.689, 6.621, 9.552], [3.006, 7.043, 13.562], [0.138, 5.9, 6.475], [1.889, 1.726, 8.546], [4.295, 7.335, 12.571], [4.656, 7.613, 8.656], [2.16, 6.896, 9.078], [1.527, 7.766, 13.372], [8.06, 3.834, 9.818], [2.177, 0.62, 5.87], [10.296, 10.442, 9.152], [7.207, 4.275, 12.237], [1.738, 3.749, 14.364], [5.572, 0.768, 12.1], [8.821, 9.131, 5.793], [3.919, 3.954, 6.223], [5.776, 3.847, 8.271], [0.394, 7.495, 6.125], [2.238, 0.575, 7.479], [6.264, 9.827, 5.611], [4.82, 10.032, 11.449], [7.304, 8.705, 6.238], [2.92, 3.136, 13.399], [0.848, 6.013, 9.46], [0.246, 6.772, 13.171], [9.093, 10.467, 10.234], [6.378, 5.74, 10.269], [3.814, 7.12, 11.068], [2.724, 3.87, 10.334], [7.601, 5.665, 6.321], [6.919, 4.729, 9.075], [9.436, 0.674, 11.685], [4.757, 8.892, 12.672], [7.612, 5.646, 7.943], [3.772, 4.961, 9.638], [9.173, 5.46, 5.874], [1.122, 9.757, 9.817], [2.057, 3.175, 7.862], [10.387, 9.056, 6.281], [3.258, 10.377, 11.112], [5.102, 0.3, 6.267], [6.812, 5.817, 11.861], [5.566, 8.991, 8.617], [1.282, 4.583, 10.09], [1.69, 10.036, 11.288], [8.496, 3.7, 11.391], [7.103, 7.134, 5.784], [5.596, 6.361, 12.8], [1.957, 2.213, 5.448], [9.767, 6.262, 11.951], [1.336, 4.87, 5.964], [5.642, 9.478, 10.154], [8.185, 6.714, 12.073], [2.966, 3.847, 11.943], [10.384, 6.765, 10.533], [2.724, 2.262, 9.891], [10.107, 4.938, 15.869], [9.851, 0.777, 17.346], [3.257, 4.252, 18.821], [6.763, 2.464, 14.467], [1.368, 7.174, 23.057], [10.047, 8.124, 19.615], [8.351, 1.423, 20.937], [8.368, 5.809, 24.533], [10.119, 4.509, 24.162], [4.871, 1.925, 23.06], [4.871, 5.806, 24.529], [8.081, 8.184, 18.95], [7.935, 9.315, 20.697], [6.469, 5.56, 20.441], [9.787, 10.467, 20.449], [6.617, 9.758, 24.159], [6.621, 4.513, 24.16], [3.699, 10.387, 16.08], [6.625, 0.401, 20.489], [6.617, 8.286, 22.767], [4.379, 5.216, 16.199], [1.368, 1.924, 23.061], [8.801, 0.065, 15.793], [1.367, 8.614, 24.582], [8.366, 0.556, 24.537], [3.102, 5.518, 20.507], [1.513, 2.865, 19.249], [10.116, 9.76, 24.16], [3.119, 3.035, 22.776], [10.119, 3.036, 22.774], [8.365, 8.615, 24.579], [4.872, 3.366, 24.587], [3.177, 9.407, 18.845], [6.606, 4.162, 19.034], [4.816, 6.901, 20.966], [9.497, 4.544, 18.992], [4.865, 0.556, 24.532], [10.119, 8.285, 22.77], [3.118, 8.287, 22.77], [6.396, 6.978, 19.029], [8.368, 7.174, 23.055], [4.944, 3.0, 19.248], [0.549, 0.544, 11.945], [4.868, 7.174, 23.055], [3.12, 4.509, 24.162], [1.278, 9.734, 20.383], [1.369, 5.805, 24.53], [10.497, 1.476, 19.139], [4.786, 8.21, 19.352], [3.28, 6.859, 18.918], [4.422, 3.446, 14.076], [10.293, 5.963, 20.259], [1.665, 1.8, 20.994], [8.369, 3.366, 24.587], [8.609, 6.695, 17.562], [10.116, 5.757, 22.575], [8.336, 6.54, 20.722], [8.369, 1.923, 23.062], [4.921, 1.733, 20.925], [1.368, 3.363, 24.59], [3.111, 0.508, 22.576], [8.719, 10.143, 18.564], [3.118, 5.758, 22.576], [10.114, 0.507, 22.577], [3.067, 0.328, 20.456], [4.868, 8.614, 24.583], [6.616, 0.508, 22.576], [5.434, 0.336, 17.094], [6.133, 9.262, 18.165], [1.365, 0.555, 24.534], [6.62, 5.758, 22.572], [6.621, 3.036, 22.773], [3.117, 9.761, 24.16], [1.422, 3.548, 17.205], [3.18, 1.676, 18.924], [9.34, 2.706, 16.897], [2.517, 5.607, 17.218], [4.787, 4.372, 20.81], [1.538, 7.03, 20.881], [0.998, 1.016, 16.083], [1.283, 4.47, 20.491], [8.778, 4.879, 17.278], [2.906, 1.547, 13.473], [8.547, 0.082, 12.917], [1.481, 8.213, 18.915], [5.04, 2.522, 16.827], [4.924, 1.196, 13.971], [1.944, 9.699, 16.141], [1.618, 8.633, 12.049], [9.724, 4.639, 11.899], [5.515, 3.892, 15.669], [8.154, 1.142, 14.465], [0.382, 3.2, 15.613], [6.153, 1.34, 18.737], [0.681, 9.595, 17.671], [4.907, 9.68, 20.694], [9.652, 2.29, 14.359], [6.318, 0.228, 15.399], [2.257, 7.942, 16.876]]}, "structure_after_r2SCAN": {"cell_angstrom": [10.5, 10.5, 30.0], "elements": "O O O O O O O O O O Si O O Si O Si O Si Si Si O O Si O Si Si O O O O O O O O O Si Si Si Si O O O O Si Si Si Si O O O O O O Si O Si Si Si O Si Si O O O Si O O O O O O O Hf O O Hf O O O Hf Hf O Hf O Hf Hf Hf Hf O Hf O O Hf O O O Hf Hf Hf O O O O O O O O O O O O Hf Hf O Hf Hf O O O Hf O O Hf O O O O O Hf O O O O O O Hf O O Hf O O O O Hf O O O Lu O O O O Nb O O Nb O Lu Nb O O Nb Nb Nb O O O O O O", "tags": "00000010100110011001011100111000000101111111001101010010101110101011111111121122221111221121212211222221111222121122121111112121212212212211222211111111111111111111111111", "positions_angstrom": [[5.554, 1.892, 6.387], [6.562, 4.452, 5.878], [10.26, 9.547, 7.824], [0.335, 1.472, 8.943], [4.855, 10.169, 7.751], [3.696, 0.195, 5.41], [8.842, 2.124, 11.716], [0.95, 10.071, 5.497], [1.373, 6.056, 18.533], [6.982, 8.707, 7.852], [5.445, 3.518, 6.681], [1.394, 8.559, 14.697], [7.526, 4.167, 16.405], [2.313, 3.588, 6.314], [0.058, 5.784, 8.089], [3.71, 6.601, 9.549], [3.04, 6.935, 13.495], [0.138, 5.9, 6.475], [1.889, 1.726, 8.546], [4.323, 7.313, 12.547], [4.656, 7.613, 8.656], [2.182, 6.84, 9.065], [1.555, 7.643, 13.364], [8.026, 3.784, 9.823], [2.177, 0.62, 5.87], [10.296, 10.442, 9.152], [7.183, 4.244, 12.245], [1.904, 3.621, 14.396], [5.583, 0.721, 12.121], [8.821, 9.131, 5.793], [3.919, 3.954, 6.223], [5.776, 3.847, 8.271], [0.394, 7.495, 6.125], [2.238, 0.575, 7.479], [6.264, 9.827, 5.611], [4.818, 10.011, 11.443], [7.304, 8.705, 6.238], [3.084, 2.964, 13.436], [0.875, 5.96, 9.458], [0.294, 6.637, 13.143], [9.091, 10.467, 10.232], [6.407, 5.746, 10.268], [3.83, 7.15, 11.046], [2.783, 3.828, 10.386], [7.601, 5.665, 6.321], [6.919, 4.729, 9.075], [9.447, 0.634, 11.694], [4.744, 8.882, 12.692], [7.612, 5.646, 7.943], [3.816, 4.942, 9.693], [9.173, 5.46, 5.874], [1.098, 9.721, 9.837], [2.057, 3.175, 7.862], [10.387, 9.056, 6.281], [3.26, 10.316, 11.075], [5.102, 0.3, 6.267], [6.84, 5.795, 11.857], [5.566, 8.991, 8.617], [1.341, 4.553, 10.133], [1.689, 10.015, 11.302], [8.453, 3.629, 11.4], [7.103, 7.134, 5.784], [5.634, 6.371, 12.775], [1.957, 2.213, 5.448], [9.791, 6.164, 11.936], [1.336, 4.87, 5.964], [5.656, 9.461, 10.157], [8.227, 6.653, 12.084], [3.08, 3.722, 11.986], [10.405, 6.697, 10.532], [2.747, 2.238, 9.88], [10.226, 4.545, 16.082], [10.197, 0.383, 17.386], [3.664, 3.939, 18.832], [6.931, 2.222, 14.49], [1.908, 6.796, 23.082], [10.585, 7.815, 19.716], [8.886, 1.044, 20.955], [8.908, 5.431, 24.558], [10.658, 4.132, 24.187], [5.41, 1.547, 23.085], [5.41, 5.428, 24.554], [8.639, 7.783, 19.064], [8.424, 8.91, 20.762], [7.006, 5.253, 20.509], [10.35, 10.06, 20.495], [7.156, 9.38, 24.184], [7.161, 4.135, 24.185], [3.984, 10.12, 15.97], [7.175, 0.052, 20.494], [7.157, 7.908, 22.792], [4.809, 4.984, 16.186], [1.907, 1.546, 23.086], [9.024, -0.228, 15.872], [1.907, 8.236, 24.607], [8.906, 0.178, 24.561], [3.627, 5.202, 20.516], [1.81, 2.619, 19.31], [10.656, 9.382, 24.185], [3.659, 2.657, 22.8], [10.658, 2.658, 22.799], [8.905, 8.237, 24.604], [5.412, 2.988, 24.611], [3.714, 9.157, 18.792], [7.423, 3.816, 19.053], [5.347, 6.547, 20.995], [10.365, 3.825, 19.212], [5.405, 0.178, 24.557], [10.658, 7.907, 22.795], [3.658, 7.909, 22.795], [6.912, 6.664, 19.103], [8.908, 6.796, 23.08], [5.339, 2.596, 19.207], [0.573, 0.582, 11.911], [5.407, 6.796, 23.08], [3.659, 4.132, 24.187], [1.858, 9.364, 20.424], [1.909, 5.427, 24.555], [11.008, 1.01, 19.157], [5.287, 7.9, 19.353], [3.789, 6.563, 18.932], [4.567, 3.175, 14.169], [10.832, 5.563, 20.269], [2.149, 1.457, 21.007], [8.909, 2.989, 24.611], [9.209, 5.962, 18.144], [10.655, 5.379, 22.599], [8.882, 6.157, 20.819], [8.908, 1.545, 23.087], [5.44, 1.397, 20.927], [1.907, 2.985, 24.614], [3.65, 0.13, 22.6], [9.124, 9.755, 18.646], [3.658, 5.381, 22.6], [10.654, 0.129, 22.602], [3.582, 0.026, 20.464], [5.408, 8.236, 24.608], [7.155, 0.13, 22.6], [5.68, -0.031, 17.158], [6.506, 8.888, 18.05], [1.905, 0.177, 24.559], [7.16, 5.38, 22.597], [7.161, 2.658, 22.798], [3.656, 9.383, 24.185], [1.787, 3.207, 17.216], [3.649, 1.405, 18.957], [9.621, 2.317, 17.156], [2.964, 5.269, 17.212], [5.372, 4.032, 20.664], [2.069, 6.673, 20.911], [1.309, 0.571, 16.134], [1.87, 4.142, 20.671], [8.95, 4.14, 17.806], [2.995, 1.372, 13.478], [8.682, -0.084, 12.947], [1.996, 7.88, 18.931], [5.395, 2.274, 16.944], [4.998, 0.933, 14.066], [2.249, 9.375, 16.152], [1.586, 8.655, 12.142], [9.712, 4.544, 11.867], [5.896, 3.583, 15.696], [8.329, 0.862, 14.565], [0.604, 3.043, 15.68], [6.584, 0.968, 18.726], [1.073, 9.201, 17.75], [5.431, 9.347, 20.698], [9.788, 2.051, 14.56], [6.556, 0.005, 15.453], [2.669, 7.613, 16.92]]}, "run_times": ["melt and quench of 2 cells with the learned potential PET-MAD, 64 runs (170 atoms): 2,197 to 5,024 s each on 4 vCPUs (AMD EPYC, Intel Xeon).", "r²SCAN relaxation, 128 runs (170 atoms): 110 to 1,292 s each on 16 vCPUs (AMD EPYC, Intel Xeon).", "HSE06 single point, 4 runs (170 atoms): 473 to 808 s each on 16 vCPUs (AMD EPYC, Intel Xeon)."]}